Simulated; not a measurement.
{"material": "amorphous Hf₆₄Lu₃₆ oxynitride with 50% N", "nominal_atomic_percent": {"Hf": 26.06, "Lu": 14.66, "N": 29.64, "O": 29.64}, "how_its_cells_were_made": "The learned potential PET-MAD-S 1.6 cooled 6 melts of about 100 atoms (starting temperature 4400 to 4500 K) at 98 to 290 K/ps, with its pressure corrected to DFT's, to 45% of their starting temperature, and then to 300 K in a few ps. VASP, in r²SCAN+rVV10 without spin, then relaxed each glass's atoms and volume at 0 K. Springs kept the hot anions from pairing. So fast a quench leaves more disorder than a real glass has, and the composition may really crystallise or unmix.", "cell": "Number 4 of 6. One cell's values scatter about the glass's.", "atoms_in_the_cell": {"Hf": 27, "Lu": 14, "N": 30, "O": 30}, "structure": {"method": "A learned potential's quench, last relaxed in r²SCAN+rVV10 by our DFT code.", "cubic_cell_side_angstrom": 11.045, "positions_angstrom": {"Hf": [[7.84, 1.25, 2.47], [0.13, 3.19, 8.4], [6.18, 2.0, 9.83], [6.4, 7.41, 2.41], [3.53, 1.7, 7.82], [5.8, 4.48, 7.23], [10.82, 10.07, 5.38], [8.79, 5.03, 7.89], [2.55, 1.72, 4.17], [10.72, 1.15, 3.09], [0.77, 1.58, 0.28], [9.14, 6.95, 0.31], [3.35, 10.51, 10.07], [3.55, 3.79, 10.14], [5.9, 9.76, 4.26], [9.06, 9.47, 2.83], [0.85, 6.67, 6.99], [6.63, 7.38, 8.12], [10.58, 4.27, 5.03], [8.91, 0.27, 10.6], [9.64, 8.27, 8.54], [3.13, 9.08, 6.65], [9.22, 3.34, 0.11], [3.81, 7.2, 9.34], [6.11, 9.33, 10.99], [4.9, 1.04, 2.15], [8.53, 7.05, 5.36]], "Lu": [[2.74, 4.42, 6.4], [0.58, 8.98, 0.24], [3.4, 7.06, 1.37], [5.6, 1.78, 5.34], [0.39, 10.97, 8.47], [4.72, 4.33, 3.53], [2.25, 9.9, 3.2], [8.08, 4.33, 2.95], [0.9, 5.53, 10.33], [1.59, 4.01, 2.02], [0.33, 6.99, 3.28], [6.4, 10.38, 7.7], [6.41, 5.42, 10.64], [8.69, 1.59, 5.84]], "N": [[3.93, 3.69, 8.15], [5.47, 7.31, 0.53], [1.06, 5.7, 5.22], [5.25, 8.9, 9.09], [9.85, 3.5, 6.84], [4.12, 0.22, 3.81], [9.55, 0.07, 1.5], [9.34, 5.63, 4.13], [1.63, 3.32, 10.83], [7.45, 8.38, 3.98], [3.06, 5.75, 10.64], [4.09, 1.48, 9.92], [6.27, 2.46, 3.19], [10.24, 1.74, 9.85], [1.19, 4.94, 8.08], [10.46, 2.72, 1.57], [8.02, 6.94, 9.51], [7.24, 5.95, 6.71], [9.82, 6.61, 7.07], [6.97, 11.01, 9.83], [5.35, 5.96, 8.77], [3.49, 2.36, 5.77], [8.32, 5.16, 0.89], [9.2, 0.11, 4.2], [6.62, 10.75, 2.44], [9.98, 9.87, 9.71], [7.66, 2.04, 0.45], [10.77, 7.32, 10.1], [2.8, 7.37, 7.56], [1.47, 10.89, 10.49]], "O": [[10.08, 0.31, 6.81], [9.3, 2.72, 4.04], [4.77, 8.35, 3.12], [1.06, 0.54, 4.81], [9.95, 4.51, 9.58], [7.94, 8.84, 7.34], [7.15, 3.75, 8.91], [2.75, 8.53, 10.62], [1.56, 0.92, 2.18], [7.78, 8.5, 1.1], [10.04, 8.3, 4.67], [1.46, 1.84, 7.86], [5.03, 9.24, 6.13], [4.64, 4.91, 5.6], [0.12, 9.97, 3.2], [10.13, 8.02, 1.78], [1.78, 8.21, 2.11], [5.34, 3.6, 0.0], [4.57, 10.43, 0.72], [0.23, 8.98, 7.28], [0.98, 3.12, 3.98], [0.45, 5.68, 1.51], [6.35, 5.55, 3.07], [6.96, 3.11, 6.15], [3.15, 5.41, 2.67], [1.87, 9.04, 5.12], [5.56, 1.32, 7.66], [6.82, 0.1, 5.6], [3.53, 2.67, 2.58], [2.87, 10.59, 7.98]]}}, "density": {"method": "The volume that VASP's r²SCAN+rVV10 gave after the learned potential's quench.", "known_error": "It was 4% from the measured density (root mean square) in 45 oxide glasses and dense films.", "g_per_cm3": 10.1}, "thermal_conductivity": {"method": "Calculated by the harmonic theory of Allen and Feldman, in r²SCAN+rVV10 without spin, by our plane-wave PAW DFT code. That relaxed the cell's atoms again at its volume, to 0.003 eV/Å, and found its force constants by perturbation theory, at 500 eV and Γ. They were interpolated to 4×4×4 wavevectors, with the long-ranged forces of the Born charges. A mode's diffusivity sums its couplings to the others by the heat flux, and we gave that sum's delta function a Gaussian's standard deviation of 1 meV, which is four spacings of the lower half of the modes. The modes have Bose–Einstein statistics, and the structure is frozen at every temperature. Anharmonicity, the long free paths of sound waves, any electrons' heat and a film's interfaces are left out.", "known_error": "It usually reads low, and it failed its check on films. For about 55 bulk oxide glasses at room temperature, it gave a median 0.8 of the measured value, and 0.65 to 1.1 for eight in ten. About a quarter of those were measured as diffusivities, which we multiplied by our own heat capacities. For 19 oxide and nitride films the median was 0.8 too, but that range was 0.5 to 1.6, and it predicted the changes between one laboratory's films no better than assuming none. In–Zn and In–Ga–Zn oxides read 0.45 to 0.75, and no oxide of Hf or Zr could be checked. Other temperatures are nearly unchecked, and the cold values can be much lower still, as Si₃N₄'s was at 100 K.", "at_300_k_w_per_m_k": 0.769, "along_x_y_and_z_at_300_k_w_per_m_k": [0.81, 0.789, 0.709], "by_temperature_w_per_m_k": {"100 K": 0.407, "150 K": 0.538, "200 K": 0.64, "250 K": 0.715, "300 K": 0.769, "400 K": 0.836, "500 K": 0.873, "600 K": 0.896}}, "dielectric_response": {"method": "Perturbation theory in r²SCAN+rVV10 by our DFT code, on a shifted 2×2×2 mesh, with the ions' part from the harmonic modes at Γ. One soft mode can dominate that part in a cell.", "known_error": "These weren't themselves checked against measurements. In 356 oxide cells both constants were a median 2% above those of a method in VASP, whose static constant erred by about 25% against measured oxides. That one was 1.6 to 1.8 times too high for five of nine films with much La or Zr, and only 0.4 to 0.6 of the four highest measured constants, those of Nb₂O₅, SrTa₂O₆, LaLuO₃ and a bismuth borate.", "electronic_dielectric_constant": 5.81, "static_dielectric_constant": 23.8, "mean_born_charges_e": {"Hf": 4.68, "Lu": 3.76, "N": -3.28, "O": -2.69}}, "notes_on_the_results": {"remarks": ["1 of the 6 melts showed Bragg peaks at first, and ended amorphous only when cooled again, faster."]}, "run_times": ["r²SCAN+rVV10 relaxation, perturbation theory with a field and Allen–Feldman sums in our DFT code (101 atoms): 1,085 s on 16 vCPUs (AMD EPYC)."]}